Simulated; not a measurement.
{"formula": "Si3N4", "space_group": "Fd-3m", "property": "band gap", "method": {"name": "HSE06, without phonons or spin–orbit coupling, but for the values that name the coupling", "program": "dft"}, "notes": ["HSE06's band edges were sought on its k-mesh, at points where the ground state's bands lie at or near their edges, and where its own levels pointed to a narrower gap. So a place that symmetry doesn't fix is usually taken from those bands, and is only rough.", "Coordinates of k are in the reciprocal axes of the conventional cell."], "structure": {"origin_choice": 2, "cell": {"a": 7.73}, "sites": [["Si", "8a", 0.125, 0.125, 0.125], ["Si", "16d", 0.5, 0.5, 0.5], ["N", "32e", 0.2574, 0.2574, 0.2574]], "relaxed_in": "r²SCAN", "starting_structure": "a calculated one from the Open Quantum Materials Database"}, "values": {"band_gap_eV": 4.76, "gap_type": "indirect", "valence_top_at": "near k = (0.29, 0.29, 0)", "conduction_bottom_at": "Γ", "least_direct_gap_eV": 4.79, "least_direct_gap_at": "Γ", "band_gap_with_spin_orbit_eV": 4.75}, "measured": ["Measured: band gap 5.05 eV (γ, spinel).", "Measured: band gap 4.8 eV (cubic spinel, powder, soft X-ray absorption and emission spectroscopy).", "Measured: band gap 5.05 eV (γ, spinel, direct).", "Measured: band gap 5.05 eV."], "ground_state": {"method": "r²SCAN", "program": "dft", "energy_above_hull_meV_per_atom": 161, "band_gap_eV": 4.03, "magnetic_order": "none"}, "notes_on_the_results": {"notes": ["The gap with spin–orbit coupling is HSE06's, less the 0.01 eV that the coupling takes from the gap in r²SCAN on this structure.", "The remaining notes are on the crystal's structure and ground state.", "The crystal lies 161 meV per atom above another structure of this formula, a measured one (COD 2102550) in space group P6_3/m."], "on_the_method": {"known_error": "In our tests on crystals other than halides to which it gave 4 to 6 eV, HSE06 missed 14 measured band gaps by 0.4 eV on average, nearly always too narrow, and 28 edges of absorption by as much, either way."}}, "run_times": {"this_property": ["HSE06 single point with band energies (14 atoms, 4×4×4 k-mesh, bands at 1 k-point): 9 s on 16 vCPUs (Intel Xeon).", "r²SCAN+SOC single point with band energies (14 atoms, 5×5×5 k-mesh, with a search for the band edges): 14 s on 16 vCPUs (AMD EPYC).", "Together these used 6.1 vCPU-minutes.", "Of these, the runs added for a study of the band edges with spin–orbit coupling used 3.7 vCPU-minutes."]}}